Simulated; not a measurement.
{"formula": "Y7NBr12", "space_group": "R-3", "property": "orbital make-up of the electronic states", "method": {"name": "r²SCAN+rVV10, with Löwdin's projections of the states", "program": "our DFT code", "known_error": "In our tests on 61 crystals, our DFT code and VASP agreed within 0.05 eV on a centre and 1 point on a share nine times in ten, but another choice of orbitals often changes a share by 10 to 60% of itself, and typically moves a centre by 0.1 eV, or by 0.3 for an early metal's d and 0.7 for a metal's p."}, "notes": ["Our DFT code projects the states on free atoms' orbitals, made orthogonal by Löwdin's method, and our own script averages over energy, so counts and shares are approximate.", "A shell's centre is the mean energy of the middle 80% of its filled states, over all its element's atoms, and its marks are the means around their 10% and 90% points. Its count includes its share of the bonds, so a formally empty shell has one too.", "What a shell has below the lowest energy that is counted, as in the 2s bands of N, O and F, is left out, so its count can be short.", "Energies are from the Fermi level, and states are counted down to −12 eV. A shell may have gaps between its marks, so its centre is a mean and needn't be a level. Weight in a distant band can pull a mark far out, and the centre too.", "Densities of states are of both spins, and are converged to about 5%, except beside narrow peaks and in dips. Those at the Fermi level are averaged over about 0.1 eV, so beside a steep edge they take in its tail.", "The rest of the states lies in shells that aren't named, such as most elements' outer s, or in no orbital, as between the atoms. Most metals' empty p shells aren't projected on, so their neighbours' counts and shares take in part of that weight.", "The d shell of Y is wide enough to take in part of the neighbours' states, so its weight in the filled states and at the Fermi level can be too high.", "These states are calculated without spin–orbit coupling, which would split Br 4p."], "values": {"filled_shells": {"Y 4d": {"electrons_per_atom": 1.8, "centre_eV": -3.19, "lower_mark_eV": -6.2, "upper_mark_eV": -0.1}, "N 2p": {"electrons_per_atom": 4.1, "centre_eV": -4.19, "lower_mark_eV": -4.7, "upper_mark_eV": -4.1}, "Br 4p": {"electrons_per_atom": 5.3, "centre_eV": -5.24, "lower_mark_eV": -6.4, "upper_mark_eV": -4.1}}, "states_at_the_fermi_level_per_eV_per_atom": 0.33, "mean_states_per_eV_per_atom_in_ranges_from_the_fermi_level": {"−1.5 to 0 eV": 0.2, "−0.3 to 0 eV": 0.6, "0 to 0.3 eV": 0.16, "0 to 1.5 eV": 0.27}, "shares_at_the_fermi_level_percent": {"Y 4d": 88, "Br 4p": 8, "the rest": 4}, "states_at_the_fermi_level_per_eV_per_atom_of_its_element": {"Y 4d": 0.84, "N 2p": 0.012, "Br 4p": 0.045}}, "structure": {"cell": {"a": 14.153, "c": 9.484}, "sites": [["Y", "3a", 0, 0, 0], ["Y", "18f", 0.0439, 0.1568, 0.3541], ["N", "3b", 0, 0, 0.5], ["Br", "18f", 0.0203, 0.5868, 0.1654], ["Br", "18f", 0.053, 0.1887, 0.8376]], "relaxed_in": "r²SCAN+rVV10", "starting_structure": "a calculated one from the Alexandria database"}, "ground_state": {"method": "r²SCAN+rVV10", "program": "our DFT code", "energy_above_hull_meV_per_atom": 34, "magnetic_order": "none"}, "notes_on_the_results": {"notes": ["Within 1.5 eV of the Fermi level the density of states, per eV and atom and averaged over about 0.1 eV, is highest (0.65) at the upper end of that range. Unaveraged, it is under 0.002, as in a gap or a very light band, from about −3.76 to −0.71 eV."]}, "run_times": {"this_property": ["Our DFT code, r²SCAN+rVV10 single point with density of states (20 atoms, 5×5×5 k-mesh, 9×9×9 k-mesh for the density of states): 1.8 min on 16 vCPUs (Intel Xeon)."]}}